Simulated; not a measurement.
{"series": "Atoms on a site of Sn, beside an adatom of H, in monolayer SnSe₂", "what_changes": "what is put in", "about": "These values are gathered from the members' own records, and the series may have further members that aren't given here. A pair of members is compared in the methods that have both. The methods disagree on it if two put it in opposite orders, each by more than any stated margin, and it's otherwise too close to tell if one is within that margin. Signs are counted likewise. A percentage is null where the mean size is within the margin. Agreement between methods doesn't show that they're right.", "quantities": [{"quantity": "the neutral defect's formation energy, with every element from its own phase, in eV", "methods_and_checks": ["Plane-wave DFT, of single defects or pairs in free-standing monolayers, in cells of 72 to 252 sites at Γ, with no spin–orbit coupling. Each charge's lowest shape and spin was searched for, and charged cells are corrected to a lone defect. HSE06, r²SCAN+rVV10 and rev-vdW-DF2 are relaxed on their own lattices. The screened hybrid, whose exact exchange follows the sheet's screening, is a single point on HSE06's structure. X_Y is X on a site of Y, v a vacancy, ad an adatom and i an interstitial. The levels missed their lab check, by about 15% of the gap against 12 that were measured on substrates, and ordered those no better than chance. HSE06's type of doping was right in 24 of 26 cases. No formation energy was checked against a measurement."], "members": [{"member": "v_Sn–H_ad", "note": "A carrier spreads over the cell, so this value depends on the cell's size. In r²SCAN+rVV10 it moves by +0.25 eV from Γ to the zone's boundary. At the charge 0 the same atoms were 0.5 eV lower as another defect, in HSE06, which isn't counted.", "HSE06": 3.02, "r²SCAN+rVV10": 3.2, "rev-vdW-DF2": 2.45}, {"member": "Ga_Sn–H_ad", "HSE06": -0.06, "r²SCAN+rVV10": 0.1, "rev-vdW-DF2": 0.1}, {"member": "Ge_Sn–H_ad", "note": "In rev-vdW-DF2 a carrier spreads over the cell, unlike in HSE06.", "HSE06": 1.25, "r²SCAN+rVV10": 1.28, "rev-vdW-DF2": 0.92}, {"member": "In_Sn–H_ad", "HSE06": -0.1, "r²SCAN+rVV10": -0.07, "rev-vdW-DF2": 0.09}, {"member": "Sb_Sn–H_ad", "HSE06": 0.92, "r²SCAN+rVV10": 1.0, "rev-vdW-DF2": 0.72}], "agreement": {"margin": 0.1, "all methods": {"on_each_member's_sign": {"agree": 3, "disagree": 0, "too_close_to_tell": 2}, "on_each_pair's_order": {"agree": 9, "disagree": 0, "too_close_to_tell": 1}}, "r²SCAN+rVV10 against HSE06": {"on_each_member's_sign": {"agree": 3, "disagree": 0, "too_close_to_tell": 2}, "on_each_pair's_order": {"agree": 9, "disagree": 0, "too_close_to_tell": 1}, "mean_difference": 0.096, "mean_absolute_difference_as_percent_of_the_mean_size": 9.0, "mean_absolute_difference_in_changes_between_members_as_percent_of_their_mean_size": 5.7}, "rev-vdW-DF2 against HSE06": {"on_each_member's_sign": {"agree": 3, "disagree": 0, "too_close_to_tell": 2}, "on_each_pair's_order": {"agree": 9, "disagree": 0, "too_close_to_tell": 1}, "mean_difference": -0.15, "mean_absolute_difference_as_percent_of_the_mean_size": 27.1, "mean_absolute_difference_in_changes_between_members_as_percent_of_their_mean_size": 26.6}}}, {"quantity": "the (+1/0) level, in eV above the middle of each method's own gap", "methods_and_checks": ["Plane-wave DFT, of single defects or pairs in free-standing monolayers, in cells of 72 to 252 sites at Γ, with no spin–orbit coupling. Each charge's lowest shape and spin was searched for, and charged cells are corrected to a lone defect. HSE06, r²SCAN+rVV10 and rev-vdW-DF2 are relaxed on their own lattices. The screened hybrid, whose exact exchange follows the sheet's screening, is a single point on HSE06's structure. X_Y is X on a site of Y, v a vacancy, ad an adatom and i an interstitial. The levels missed their lab check, by about 15% of the gap against 12 that were measured on substrates, and ordered those no better than chance. HSE06's type of doping was right in 24 of 26 cases. No formation energy was checked against a measurement."], "members": [{"member": "v_Sn–H_ad", "note": "HSE06's gap is 1.52 eV. A carrier spreads over the cell, so this is a shallow, band-like level whose depth is mostly set by the cell's size, above all in the screened hybrid. In r²SCAN+rVV10 it moves by +0.17 eV from Γ to the zone's boundary. At the charge 0 the same atoms were 0.5 eV lower as another defect, in HSE06, which isn't counted.", "HSE06": 0.41, "screened hybrid": 0.43, "r²SCAN+rVV10": 0.22, "rev-vdW-DF2": 0.04}, {"member": "Ga_Sn–H_ad", "note": "HSE06's gap is 1.52 eV. In HSE06 the charge +1 is never the lowest (negative U).", "HSE06": -0.64, "screened hybrid": -0.67, "r²SCAN+rVV10": -0.65, "rev-vdW-DF2": -0.5}, {"member": "Ge_Sn–H_ad", "note": "HSE06's gap is 1.52 eV. In rev-vdW-DF2 a carrier spreads over the cell, unlike in HSE06.", "HSE06": 0.3, "screened hybrid": 0.26, "r²SCAN+rVV10": 0.15, "rev-vdW-DF2": 0.02}, {"member": "In_Sn–H_ad", "note": "HSE06's gap is 1.52 eV. The defect overlaps its images, so this value depends on the cell's size. In HSE06 and the screened hybrid the perfect sheet's own level for trapped holes is deeper than this one or within 0.2 eV of it, so in this step the defect holds them little better, if at all. In HSE06 the charge +1 is never the lowest (negative U).", "HSE06": -0.88, "screened hybrid": -0.92}, {"member": "Sb_Sn–H_ad", "note": "HSE06's gap is 1.52 eV.", "HSE06": -0.35, "screened hybrid": -0.33, "r²SCAN+rVV10": -0.38, "rev-vdW-DF2": -0.44}], "agreement": {"margin": 0.1, "all methods": {"on_each_member's_sign": {"agree": 3, "disagree": 0, "too_close_to_tell": 2}, "on_each_pair's_order": {"agree": 8, "disagree": 0, "too_close_to_tell": 2}}, "screened hybrid against HSE06": {"on_each_member's_sign": {"agree": 5, "disagree": 0}, "on_each_pair's_order": {"agree": 10, "disagree": 0}, "mean_difference": -0.014, "mean_absolute_difference_as_percent_of_the_mean_size": 5.8, "mean_absolute_difference_in_changes_between_members_as_percent_of_their_mean_size": 5.1}, "r²SCAN+rVV10 against HSE06": {"on_each_member's_sign": {"agree": 4, "disagree": 0}, "on_each_pair's_order": {"agree": 5, "disagree": 0, "too_close_to_tell": 1}, "mean_difference": -0.095, "mean_absolute_difference_as_percent_of_the_mean_size": 22.4, "mean_absolute_difference_in_changes_between_members_as_percent_of_their_mean_size": 17.4}, "rev-vdW-DF2 against HSE06": {"on_each_member's_sign": {"agree": 2, "disagree": 0, "too_close_to_tell": 2}, "on_each_pair's_order": {"agree": 4, "disagree": 0, "too_close_to_tell": 2}, "mean_difference": -0.15, "mean_absolute_difference_as_percent_of_the_mean_size": 51.8, "mean_absolute_difference_in_changes_between_members_as_percent_of_their_mean_size": 45.3}}}, {"quantity": "the (0/-1) level, in eV above the middle of each method's own gap", "methods_and_checks": ["Plane-wave DFT, of single defects or pairs in free-standing monolayers, in cells of 72 to 252 sites at Γ, with no spin–orbit coupling. Each charge's lowest shape and spin was searched for, and charged cells are corrected to a lone defect. HSE06, r²SCAN+rVV10 and rev-vdW-DF2 are relaxed on their own lattices. The screened hybrid, whose exact exchange follows the sheet's screening, is a single point on HSE06's structure. X_Y is X on a site of Y, v a vacancy, ad an adatom and i an interstitial. The levels missed their lab check, by about 15% of the gap against 12 that were measured on substrates, and ordered those no better than chance. HSE06's type of doping was right in 24 of 26 cases. No formation energy was checked against a measurement."], "members": [{"member": "v_Sn–H_ad", "note": "HSE06's gap is 1.52 eV. A carrier spreads over the cell at one of the two charges, so this value depends on the cell's size. In r²SCAN+rVV10 it moves by -0.19 eV from Γ to the zone's boundary. At the charge -1 the carrier is lower when spread over the cell in HSE06, where a higher state that holds it is counted. At the charge 0 the same atoms were 0.5 eV lower as another defect, in HSE06, which isn't counted.", "HSE06": 0.95, "screened hybrid": 0.83, "r²SCAN+rVV10": 0.89, "rev-vdW-DF2": 1.11}, {"member": "Ga_Sn–H_ad", "note": "No such level was found in or near the gap."}, {"member": "Ge_Sn–H_ad", "note": "HSE06's gap is 1.52 eV. In rev-vdW-DF2 a carrier spreads over the cell, unlike in HSE06.", "HSE06": 0.68, "screened hybrid": 0.71, "r²SCAN+rVV10": 0.62, "rev-vdW-DF2": 0.48}, {"member": "In_Sn–H_ad", "note": "No such level was found in or near the gap."}, {"member": "Sb_Sn–H_ad", "note": "No such level was found in or near the gap."}], "agreement": {"margin": 0.1, "all methods": {"on_each_member's_sign": {"agree": 2, "disagree": 0}, "on_each_pair's_order": {"agree": 1, "disagree": 0}}, "screened hybrid against HSE06": {"on_each_member's_sign": {"agree": 2, "disagree": 0}, "on_each_pair's_order": {"agree": 1, "disagree": 0}, "mean_difference": -0.045, "mean_absolute_difference_as_percent_of_the_mean_size": 9.2, "mean_absolute_difference_in_changes_between_members_as_percent_of_their_mean_size": 55.6}, "r²SCAN+rVV10 against HSE06": {"on_each_member's_sign": {"agree": 2, "disagree": 0}, "on_each_pair's_order": {"agree": 1, "disagree": 0}, "mean_difference": -0.06, "mean_absolute_difference_as_percent_of_the_mean_size": 7.4, "mean_absolute_difference_in_changes_between_members_as_percent_of_their_mean_size": 0.0}, "rev-vdW-DF2 against HSE06": {"on_each_member's_sign": {"agree": 2, "disagree": 0}, "on_each_pair's_order": {"agree": 1, "disagree": 0}, "mean_difference": -0.02, "mean_absolute_difference_as_percent_of_the_mean_size": 22.1, "mean_absolute_difference_in_changes_between_members_as_percent_of_their_mean_size": 133.3}}}]}